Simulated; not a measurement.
{"formula": "Na4Ce3PaTe8", "space_group": "R-3m", "property": "Bader charges", "method": {"name": "r²SCAN+rVV10, with Bader's analysis of the density", "program": "our DFT code", "known_error": "In our tests on over 100 crystals, our DFT code's and VASP's mean charges of an element differed by 0.01 e in the median, and by about 0.3 e at most, in perchlorates, where our DFT code's match a calculation with all the electrons."}, "notes": ["A Bader charge is not an oxidation state: in a salt it's usually smaller, and in an alloy it also counts how the atoms share the space.", "Our own script averages the atoms' charges, and gives any maximum of the density on a bond between two like atoms of a non-metal or metalloid to those atoms.", "Electrons between the atoms, as in an electride, count as an atom's unless the density has a maximum there.", "The values leave out spin–orbit coupling.", "The remaining notes are on the crystal's structure and ground state.", "Few compounds of Pa have been made, so a missing competing phase is likelier than usual.", "r²SCAN leaves the 4f electron of trivalent Ce at the Fermi level, which can make an insulator a metal. A partly filled 4f shell has several states in r²SCAN, and a calculation can end in one that is up to 0.1 eV per atom above the lowest.", "A partly filled 5f shell has several states in r²SCAN, and a calculation can end in one that is up to 0.1 eV per atom above the lowest, with another gap and another ranking of the magnetic orders. In our tests, r²SCAN's volumes for metals with moments on uranium, plutonium or americium ran from 6% too small to 15% too large.", "The ground state's moments on protactinium are the spins alone, without the orbital moments that spin–orbit coupling brings. The real moments on protactinium, and their order, may be quite different, and in many such metals they vanish.", "r²SCAN+rVV10 can give a metal moments that are too large, or that the real one lacks, and can choose the wrong order."], "caution": "The crystal's structure or ground state is in some doubt; see the notes after the results.", "values": {"mean_charges_e": {"Na": 0.86, "Ce": 1.68, "Pa": 1.85, "Te": -1.29}, "mean_basin_volumes_Å3": {"Na": 10.2, "Ce": 23.0, "Pa": 24.4, "Te": 49.8}}, "structure": {"cell": {"a": 9.105, "c": 22.246}, "sites": [["Na", "3a", 0, 0, 0], ["Na", "9e", 0.5, 0, 0], ["Ce", "9d", 0.5, 0, 0.5], ["Pa", "3b", 0, 0, 0.5], ["Te", "6c", 0, 0, 0.2484], ["Te", "18h", 0.1644, 0.8356, 0.5812]], "relaxed_in": "r²SCAN+rVV10", "starting_structure": "a calculated one from the Alexandria database"}, "ground_state": {"method": "r²SCAN+rVV10", "program": "our DFT code", "energy_above_hull_meV_per_atom": 14, "magnetic_order": "ferromagnetic", "kind_of_order_is_decided_in_this_method": false}, "notes_on_the_results": {"notes": ["The remaining notes are on the crystal's structure and ground state.", "A distortion to a lower symmetry strains the crystal by up to 0.2%, which is averaged out in the structure that is given.", "The ground state's Fermi level lies about 0.3 eV above a gap of about 0.5 eV, with 2 electrons between them for every 16 atoms. DFT can miss strong correlation in the 5f bands of protactinium, so the real states at the Fermi level may be quite different.", "Spin–orbit coupling takes the ground state's density of states at the Fermi level from 0.40 to 0.52 per eV per atom."]}, "run_times": {"this_property": ["Our DFT code, r²SCAN+rVV10 single point with Bader charges, with its SCF unconverged (16 atoms, 432 k-points, spin-polarised): 12 min on 16 vCPUs (AMD EPYC).", "Our DFT code, r²SCAN+rVV10 single point with Bader charges (16 atoms, 432 k-points, spin-polarised): 34 min on 32 vCPUs (Intel Xeon).", "Together these used 21 vCPU-hours."]}}